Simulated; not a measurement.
{"formula": "Cd5Te4Se", "space_group": "P3m1", "property": "Seebeck coefficient against doping and temperature", "of": {"carriers": "holes"}, "method": {"name": "Boltzmann equation at a constant relaxation time, on HSE06's bands with spin–orbit coupling, as our own script fitted them to its levels and r²SCAN's", "program": "The DFT code and BoltzTraP2 26.3.1", "known_error": "In our tests on 16 doped crystals with gaps under 1 eV in r²SCAN, it missed 66 measured coefficients by 20 μV/K in the median, and nine in ten by under 70. Our checks add no k-points between the lines that a note describes, so a value can occasionally be off by several times what they show, above all where many bands cross near an edge, as in a supercell."}, "notes": ["Each mass is that of one parabolic band with as many holes and the same conductivity or Seebeck coefficient.", "While one sign of carrier conducts, the coefficient depends on how the relaxation time changes with energy, and not on its length. The second set of values has scattering in proportion to the density of states, which in doped crystals missed measurements by more, nearly always falling short, and sometimes had the wrong sign.", "Doping only moves the Fermi level in the static crystal's bands, which is crude at 10²¹ per cm³. Phonon drag and polarons are left out, and whether the crystal can be so doped or so heated isn't calculated.", "The remaining notes are on the crystal's structure and ground state.", "Without spin–orbit coupling, a narrow gap in r²SCAN+rVV10 of a compound of Sb, Te, Hg or Tl can be too wide as well as too narrow.", "With spin–orbit coupling a gap in r²SCAN+rVV10 is usually too narrow, so it needn't be nearer the real one than the gap without."], "caution": "Some of these results are doubtful; see the notes after them.", "values": {"net_doping_per_cm3": [1e+18, 1e+19, 1e+20, 1e+21], "seebeck_coefficient_microvolt_per_K": {"300 K": [328, 145, 70, 29], "600 K": [455, 268, 142, 57], "900 K": [531, 359, 200, 84]}, "seebeck_coefficient_with_scattering_by_density_of_states_microvolt_per_K": {"300 K": [289, 92, 9, 11], "600 K": [370, 176, 40, 21], "900 K": [354, 243, 86, 33]}, "seebeck_coefficient_by_axis_microvolt_per_K": {"a": {"300 K": [328, 145, 68, 28], "600 K": [453, 266, 139, 57], "900 K": [531, 356, 198, 84]}, "c": {"300 K": [null, null, null, null], "600 K": [null, null, null, null], "900 K": [null, null, null, null]}}, "conductivity_over_relaxation_time_1e18_per_ohm_m_s": {"300 K": [0.068, 0.58, 3.1, 25], "600 K": [0.045, 0.42, 3.0, 25], "900 K": [0.035, 0.34, 2.9, 24]}, "conductivity_over_relaxation_time_by_axis_1e18_per_ohm_m_s": {"a": {"300 K": [0.1, 0.87, 4.6, 36], "600 K": [0.066, 0.62, 4.5, 35], "900 K": [0.052, 0.5, 4.2, 35]}, "c": {"300 K": [null, null, null, null], "600 K": [null, null, null, null], "900 K": [null, null, null, null]}}, "undoped_seebeck_coefficient_microvolt_per_K": {"600 K": -432, "900 K": -306}, "undoped_seebeck_coefficient_with_scattering_by_density_of_states_microvolt_per_K": {"600 K": -691, "900 K": -497}, "undoped_seebeck_coefficient_by_axis_microvolt_per_K": {"a": {"600 K": -371, "900 K": -284}, "c": {"600 K": -778, "900 K": -475}}, "undoped_conductivity_over_relaxation_time_1e18_per_ohm_m_s": {"600 K": 0.00034, "900 K": 0.01}, "undoped_conductivity_over_relaxation_time_by_axis_1e18_per_ohm_m_s": {"a": {"600 K": 0.00043, "900 K": 0.014}, "c": {"600 K": 0.00015, "900 K": 0.0035}}, "undoped_carriers_of_each_sign_per_cm3": {"600 K": 1700000000000000.0, "900 K": 6.3e+16}, "fermi_level_below_the_valence_band_top_eV": {"300 K": [-0.05, 0.03, 0.16, 0.47], "600 K": [-0.16, -0.03, 0.13, 0.46], "900 K": [-0.3, -0.12, 0.09, 0.45]}, "conductivity_mass_in_electron_masses": {"300 K": [0.41, 0.48, 0.91, 1.1], "600 K": [0.63, 0.68, 0.92, 1.1], "900 K": [0.81, 0.83, 0.96, 1.2]}, "seebeck_mass_in_electron_masses": {"300 K": [0.27, 0.27, 0.52, 0.97], "600 K": [0.37, 0.39, 0.61, 0.97], "900 K": [0.52, 0.54, 0.69, 0.98]}, "highest_power_factor_over_relaxation_time_1e10_W_per_m_K2_s": {"300 K": 2.7, "600 K": 8.9, "900 K": 17}, "doping_at_that_power_factor_per_cm3": {"300 K": 3e+20, "600 K": 4e+20, "900 K": 6e+20}, "seebeck_coefficient_at_that_power_factor_microvolt_per_K": {"300 K": 55, "600 K": 87, "900 K": 105}, "with_a_coefficient_of_at_least_100_microvolt_per_K": {"highest_power_factor_over_relaxation_time_1e10_W_per_m_K2_s": {"300 K": 1.2, "600 K": 8.7}, "doping_at_that_power_factor_per_cm3": {"300 K": 7e+18, "600 K": 3e+20}, "seebeck_coefficient_at_that_power_factor_microvolt_per_K": {"300 K": 166, "600 K": 101}}, "gap_of_these_bands_eV": 0.89}, "structure": {"cell": {"a": 4.546, "c": 37.244}, "sites": [["Cd", "1a", 0, 0, 0], ["Cd", "1a", 0, 0, 0.1928], ["Cd", "1a", 0, 0, 0.3853], ["Cd", "1a", 0, 0, 0.5902], ["Cd", "1a", 0, 0, 0.795], ["Cd", "1b", "1/3", "2/3", 0.0901], ["Cd", "1b", "1/3", "2/3", 0.2829], ["Cd", "1b", "1/3", "2/3", 0.4877], ["Cd", "1b", "1/3", "2/3", 0.6926], ["Cd", "1b", "1/3", "2/3", 0.8973], ["Te", "1a", 0, 0, 0.1167], ["Te", "1a", 0, 0, 0.3096], ["Te", "1a", 0, 0, 0.5144], ["Te", "1a", 0, 0, 0.7192], ["Te", "1a", 0, 0, 0.9239], ["Te", "1b", "1/3", "2/3", 0.412], ["Te", "1b", "1/3", "2/3", 0.6168], ["Te", "1b", "1/3", "2/3", 0.8216], ["Se", "1b", "1/3", "2/3", 0.019], ["Se", "1b", "1/3", "2/3", 0.2118]], "relaxed_in": "r²SCAN+rVV10", "starting_structure": "a calculated one from the Alexandria database"}, "ground_state": {"method": "r²SCAN+rVV10", "program": "dft", "energy_above_hull_meV_per_atom": 14, "magnetic_order": "none"}, "notes_on_the_results": {"notes": ["The bands are r²SCAN's, corrected by a fit to HSE06's own levels at 19 k-points. Near the edges the fit misses a point that is left out of it by about 2 meV, on average.", "The bands have a gap of 0.89 eV, against a gap of 0.56 eV in r²SCAN with spin–orbit coupling.", "The sums count the calculated bands' states within 1.2 eV of the band edges, with BoltzTraP2's limit on the Fermi function's argument (fd._FD_XMAX) set to 60. For the second set, our script finds the mean squared velocity at each energy in bins of 0.005 meV, on up to eight randomly shifted k-meshes.", "BoltzTraP2 interpolated the bands from 104 k-points that symmetry leaves distinct, and misses further points near the edges by about 1 meV. The crystal's lattice planes lie up to 37.2 Å apart, so each k-point near a band edge was put on a line of 16 across the zone, at right angles to those planes. As a check, the sums were repeated with lines of half as many, and with a Fourier series that is smoother from one line to the next, each time with other random shifts. That changes the given tables of Seebeck coefficients and conductivities by 5% or less, with a coefficient's size taken as at least 86 μV/K and at most 500. Any that it changes by over 5%, or doesn't give, is null, as is an axis's coefficient wherever its conductivity is. So is any mass or power factor that rests on one, or itself changes by over 10%, or whose best doping isn't settled. The values along an axis are null wherever it conducts under 2% as well as the best, since the fit's errors of a few meV can exceed the bands' own dispersion along it.", "The undoped crystal's own electrons and holes change the coefficient by 10 μV/K or more up to 10¹⁸ per cm³ at 900 K, and the second set's often at heavier doping and lower temperature too. Those values hang on the gap, and on giving electrons and holes the same relaxation time.", "The undoped values hang on the gap, and the coefficient above all on the assumption that electrons and holes have the same relaxation time. At 600 and 900 K they hold only for a perfect crystal, since a real one's defects can outnumber so few carriers. At 300 K so few carriers cross the gap that they aren't given.", "The values without an axis are for grains of all orientations side by side. It can conduct under 5% as well along c as it does at best, so the coefficient there is of little use, and a few carriers of the other sign can set it.", "The highest power factor is sought among the dopings of 10¹⁷ to 10²¹ per cm³ that give the coefficient the carriers' own sign, and leave the Fermi level within 0.5 eV of the gap. At 300 and 600 K its coefficient is under 100 μV/K in size, so the carriers' own conduction of heat would leave a poor thermoelectric.", "The remaining notes are on the crystal's structure and ground state.", "The ground state's band edges weren't searched for again with spin–orbit coupling, so its gap with that may be too wide."]}, "run_times": {"this_property": ["r²SCAN single point, 2 runs (20 atoms): 27 s (25 k-points) and 45 s (64 k-points) on 4 vCPUs (AMD EPYC).", "r²SCAN single point with band energies (20 atoms, 49 k-points, bands at 37 k-points): 37 s on 16 vCPUs (AMD EPYC).", "r²SCAN single point with band energies (20 atoms, 49 k-points, bands at 6 k-points): 51 s on 4 vCPUs (AMD EPYC).", "r²SCAN+SOC single point with band energies, 5 runs (20 atoms, 49 k-points): from 38 s (bands at 4 k-points) to 2.0 min (bands at 27 k-points) on 16 vCPUs, summing to 7.0 min.", "Gaussian-process model of a hybrid's correction to the bands, 2 runs: 1 s each on 4 vCPUs (AMD EPYC).", "HSE06+SOC single point with band energies, 3 runs (20 atoms, 16 k-points, bands at 5 k-points, light settings): 35 to 65 min each on 8 vCPUs (Intel Xeon), summing to 2.7 h.", "r²SCAN+SOC single point with band energies, 2 runs (20 atoms, 49 k-points, bands at 44 k-points): 6.2 to 7.2 min each on 16 vCPUs (Intel Xeon).", "BoltzTraP2, band interpolation and Boltzmann transport, 3 runs (20 atoms, 38 bands): from 29 s (56 irreducible k-points) to 2.3 min (104 irreducible k-points) on 4 vCPUs (AMD EPYC), summing to 4.8 min.", "Together these used 28 vCPU-hours."]}}